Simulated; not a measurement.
{"step": "BCl* + H* → HCl* + B*", "face": "W(110)", "about": "Part of a network of reactions for the thermal atomic layer deposition of W on itself. The slab was cut from the crystal at rev-vdW-DF2's lattice (a = 3.172 Å), and is 6.7 Å thick, with its lowest 50% of atoms held. In rev-vdW-DF2's tests of this slab with Cl, CO and an adatom, a finer k-mesh than the energies' moved an energy of adsorption by up to 0.04 eV (2.1%), a wider cell (where the site was the same) by 0.010 eV (0.5%), and more held layers by 0.02 eV (0.8%), where the percentages are of those energies' mean size.", "method": "Plane-wave PAW DFT in our DFT code. rev-vdW-DF2 made the structures and vibrations, from starts that learned potentials proposed, and r²SCAN+rVV10, optB88-vdW and RPBE are single points on those structures. optB88-vdW is close kin to rev-vdW-DF2, so their agreement shows little, and RPBE has no dispersion, so it binds large fragments too weakly. A star marks what is adsorbed. Each fragment is alone in its cell on a clean face, where a film that grows is crowded and rough. Energies are electronic, with no zero-point energy unless they say so. The slab is W64, with its lowest 32 atoms held, in a cell of 1.14 nm² by 25 Å, with a dipole correction. Its k-mesh is 3×3 for structures and 3×3 for energies, which are extrapolated from a Gaussian smearing of 0.2 eV. Each energy had a search for lower electronic states. rev-vdW-DF2's also tested for a magnet, and the other methods have spin only where it found one. Wavenumbers are with the slab held still, so by the reduced mass the stretch of a bond to one of its atoms is too low, by up to about half where that atom is much the lighter. Reactants and products are each at their lowest found, and apart, from runs that aren't among those timed here. Atoms count as bonded within 1.22 times the sum of their covalent radii plus 0.1 Å, and hollows of different stacking aren't told apart.", "search": "The learned potential PET-MAD began 36 scans and 80 guesses with the bonds half made, and refined the lowest, which it also tried at 24 other places. Another learned potential climbed from 32 copies of the lowest tops. DFT tried 1 of the lowest paths, and a lower one may exist. Moves between sites and conformers are taken to be faster than the step. One calculator jumped between all these structures, which is the likely cause of any warning on its trajectory's energy.", "known_errors": ["Against 15 barriers of small molecules on Ru, Rh, Ir and NiAl, derived from measurements (three are those of functionals that match molecular beams, one of them RPBE), the mean absolute error was 0.41 eV (46% of the mean size) in rev-vdW-DF2, 0.50 (55%) in r²SCAN+rVV10, 0.35 (39%) in optB88-vdW and 0.16 (18%) in RPBE. On average rev-vdW-DF2 put the 7 from the gas 0.56 eV (77%) too low, the 5 splittings on the surface 0.29 eV (31%) too low and the 3 recombinations 0.28 eV (22%) too high. In rev-vdW-DF2, 29 differences between them of over 0.2 eV (0.87 on average) were 58% off, and 86% had the right sign. So rev-vdW-DF2 missed our pass mark (0.2 eV and 25%, with differences under 50% off and 85% right in sign). RPBE met it. Trends between faces are barely tested. No measured case had a halogen, a precursor or a large ligand, or was on Mo or a silicide.", "A random 162 steps were searched again on PET-MAD alone, about three times as hard and from another seed. In rev-vdW-DF2 its top was over 0.1 eV lower (about 14% of a typical barrier) in 24, and that much higher in 11. Only 10 of the lower ones were converged saddles that lead to the products, and those were at most 0.5 eV lower.", "As a test of the program alone, VASP made r²SCAN+rVV10 single points on the same structures for 1099 steps of smaller fragments without spin. Its barriers differed from our DFT code's by a mean 0.004 eV (0.6% of their mean size), and by at most 0.03."], "outcome": "On the lowest proposed path DFT couldn't converge this step's saddle, so the barrier is only an estimate, which may be too high or too low. The top is no stationary point: DFT relaxed it with its reacting coordinates held where PET-MAD's path was highest, and with springs on any other bond within the adsorbate that was about to part. Its distances from the slab were held too, as a first relaxation slid away from that point or was otherwise unsound. ", "reaction_energy_eV": {"rev-vdW-DF2": 1.81, "r²SCAN+rVV10": 1.87, "optB88-vdW": 1.81, "RPBE": 1.89, "range": "0.08 eV, 4% of their mean size (0.06 eV without RPBE)", "signs": "agree"}, "in_rev-vdW-DF2": {"apart": {"BCl*": "B to 4 W", "H*": "H to 3 W", "B*": "B to 4 W", "HCl*": "Cl to 1 W"}, "at_the_top": {"bonds_to_the_slab_Å": {"B1–W(s)": [2.09, 2.23, 2.63, 2.63], "Cl2–W(s)": [2.66], "H3–W(s)": [1.9, 1.91]}, "own_bonds_Å": {"B1–Cl2": 1.79}, "bader_charge_e": -1.16, "bader_charges_e": {"B1": -0.07, "Cl2": -0.67, "H3": -0.43}, "work_function_eV": {"clean": 5.02, "with_it": 4.96}, "d_band_centre_of_the_bonded_atoms_when_clean_eV": 0.0, "largest_move_of_a_slab_atom_Å": 0.06, "wavenumbers_cm-1": "62 102 175 260 280 441 884 1185 1304", "structure_Å": "B1 0.00 0.00 1.44; Cl2 -0.80 -1.05 2.65; H3 -3.29 -2.69 1.35; W(s) -0.97 -1.41 0.02; W(s) -1.85 1.23 0.03; W(s) 1.78 -1.34 0.03; W(s) 0.90 1.27 0.04; W(s) -3.76 -1.39 0.02; W(s) -2.79 -3.96 0.03"}}, "notes": ["In rev-vdW-DF2, r²SCAN+rVV10, optB88-vdW, RPBE the top lies below the reactants or the products, so the barrier is only the rise to the higher of those."], "run_times": ["a search for a fragment's poses with the learned potential PET-MAD (66 atoms): 130 s on 16 vCPUs (Intel Xeon).", "a search for a step's saddles with the learned potential PET-MAD (67 atoms): 2,929 s on 16 vCPUs (Intel Xeon).", "rev-vdW-DF2 search for a saddle and its ends in our DFT code, with the learned potential PET-MAD choosing the steps (67 atoms): 4,329 s on 16 vCPUs (AMD EPYC).", "rev-vdW-DF2 relaxation of a slab in our DFT code (64 atoms): 78 s on 16 vCPUs (Intel Xeon).", "rev-vdW-DF2 single point on a slab in our DFT code, with a search for lower electronic states, 3 runs (64 to 67 atoms): 122 to 322 s each on 16 vCPUs (AMD EPYC, Intel Xeon).", "r²SCAN+rVV10 single point on a slab in our DFT code, with a search for lower electronic states, 2 runs (64 to 67 atoms): 151 to 303 s each on 16 vCPUs (AMD EPYC, Intel Xeon).", "optB88-vdW single point on a slab in our DFT code, with a search for lower electronic states, 2 runs (64 to 67 atoms): 45 to 52 s each on 16 vCPUs (AMD EPYC).", "RPBE single point on a slab in our DFT code, with a search for lower electronic states, 2 runs (64 to 67 atoms): 29 to 148 s each on 16 vCPUs (AMD EPYC, Intel Xeon).", "searches for saddles and their ends with a learned potential, and not DFT (67 atoms): 17 s on one shared H100.", "rev-vdW-DF2 relaxation of a held top in our DFT code, with the learned potential PET-MAD choosing the steps (67 atoms): 513 s on 16 vCPUs (AMD EPYC).", "rev-vdW-DF2 force constants of an adsorbate by finite differences in our DFT code (67 atoms): 1,801 s on 16 vCPUs (Intel Xeon)."]}